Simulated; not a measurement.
{"material": "amorphous Sc₀.₆Ti₀.₄O₁.₇ on Ge", "family": "amorphous insulators on silicon, germanium and other cubic channels", "design": {"channel": "Ge", "host": "Sc", "guest": "Ti", "share": 0.4, "nitrogen": 0}, "what": "one cell of amorphous Sc₀.₆Ti₀.₄O₁.₇", "formula": "Sc24Ti16O68", "method": "Quenched from the melt with the learned potential PET-MAD, which also gave the vibrations, and relaxed with its cell in r²SCAN (our DFT code). The gap with vibrations is from one snapshot, so its difference from the gap at rest is noisy. A gap is at Γ. It passes over one filled level for every 20 anions, and up to as many empty ones that are spread over fewer than ten atoms. The optical permittivity is from r²SCAN in VASP.", "check_against_measurements": {"summary": "This method failed its check, against internal photoemission from one group on 12 channels and photoemission from seven groups on silicon. Between channels, a change in the insulator's conduction edge over the channel's valence edge was 0.68 eV off (root mean square), where 0.5 was allowed and predicting no change gives 0.70. A change of insulator was 0.69 eV off for electrons, against 0.64, and 0.87 for holes, against 0.92. Without silica, both were about twice as far off as predicting no change. Against internal photoemission, the conduction edges of insulators other than silica lay 0.5 eV too low on silicon, on average, and 0.5 eV too high on germanium. Barriers for holes were 0.7 eV too high on average, and Al₂O₃'s and HfO₂'s on silicon 0.9 to 2.3 eV too high. Nine of the alloy channels weren't compared, SiGe among them. The channel's gap, which the barrier for electrons subtracts, is unchecked, as are the density, the permittivity and the bonds.", "properties": {}}, "caveats": ["By our own rule, a cell is partly crystallised if its cations' strongest Bragg peak is over half a perfect crystal's. Glassy ones have 0.15 to 0.4 of it, and some lie between.", "The hybrid's gaps of these glasses can miss those of real films by about 2 eV either way. Silica's is 9.9 eV against a measured 8.9 (Afanas'ev and Stesmans, 2000)."], "quench_ps": 14.1, "partly_crystallised": false, "density_g_cm3": 3.611, "optical_permittivity_zz": 4.497, "gap_ev": {"r2scan": 3.47, "hse06": 4.664, "dielectric_dependent_pbe0": 5.169, "dielectric_dependent_pbe0_with_vibrations": 5.056}, "cations": {"Sc": {"anions_around": 6.083, "median_bond_angstrom": 2.127}, "Ti": {"anions_around": 5.625, "median_bond_angstrom": 1.925}}, "largest_force_left_ev_angstrom": 0.041, "structure_from_learned_potential": {"lattice_angstrom": [[11.066, 0.0, 0.0], [0.0, 11.066, 0.0], [0.0, 0.0, 11.066]], "sites_fractional": [["Sc", 0.2421, 0.0356, 0.06], ["O", 0.8144, 0.8173, 0.7456], ["O", 0.2756, 0.3485, 0.4933], ["Sc", 0.9481, 0.7123, 0.8023], ["Ti", 0.3472, 0.1341, 0.8061], ["O", 0.0831, 0.3529, 0.9938], ["O", 0.0139, 0.315, 0.7205], ["Ti", 0.1706, 0.4583, 0.4012], ["O", 0.2216, 0.5144, 0.6995], ["O", 0.3409, 0.9267, 0.1683], ["O", 0.0651, 0.5775, 0.8632], ["O", 0.1638, 0.3583, 0.2778], ["O", 0.0643, 0.5904, 0.3446], ["O", 0.1774, 0.0751, 0.8847], ["Ti", 0.9413, 0.0103, 0.5561], ["Sc", 0.1629, 0.9218, 0.7972], ["Ti", 0.3367, 0.7593, 0.3724], ["O", 0.0387, 0.9206, 0.4407], ["Sc", 0.4217, 0.835, 0.7891], ["Sc", 0.3104, 0.2297, 0.3424], ["O", 0.0115, 0.8628, 0.9031], ["Sc", 0.2468, 0.5964, 0.9059], ["Sc", 0.9653, 0.5074, 0.0041], ["Ti", 0.4979, 0.2195, 0.0183], ["O", 0.6751, 0.7476, 0.5556], ["O", 0.0118, 0.6609, 0.1278], ["O", 0.5956, 0.8592, 0.7823], ["Ti", 0.8964, 0.5797, 0.2686], ["O", 0.7802, 0.0466, 0.696], ["O", 0.9004, 0.4505, 0.1689], ["O", 0.6675, 0.5223, 0.5734], ["O", 0.4411, 0.205, 0.658], ["Sc", 0.8207, 0.6363, 0.5466], ["Sc", 0.4231, 0.4915, 0.2284], ["O", 0.2175, 0.136, 0.2107], ["Ti", 0.3851, 0.8112, 0.0636], ["O", 0.8642, 0.5476, 0.7139], ["O", 0.0944, 0.9409, 0.1304], ["O", 0.2249, 0.7082, 0.505], ["Ti", 0.8063, 0.9018, 0.3276], ["Sc", 0.6976, 0.7692, 0.9062], ["O", 0.3492, 0.9244, 0.936], ["Sc", 0.357, 0.3771, 0.6685], ["Sc", 0.0694, 0.2297, 0.864], ["Ti", 0.5038, 0.5259, 0.9364], ["Ti", 0.5446, 0.626, 0.5258], ["O", 0.5059, 0.1434, 0.8711], ["Sc", 0.1903, 0.6417, 0.1872], ["O", 0.3298, 0.9146, 0.42], ["O", 0.7617, 0.9413, 0.9502], ["Ti", 0.9952, 0.827, 0.0735], ["Sc", 0.1833, 0.9819, 0.3223], ["Sc", 0.6835, 0.9635, 0.1138], ["O", 0.2716, 0.505, 0.0828], ["Sc", 0.1175, 0.2475, 0.5704], ["O", 0.5731, 0.815, 0.0643], ["O", 0.2349, 0.2475, 0.7406], ["O", 0.6885, 0.3238, 0.7386], ["O", 0.6336, 0.5774, 0.8471], ["O", 0.3261, 0.9919, 0.7102], ["O", 0.6679, 0.2431, 0.4822], ["O", 0.3988, 0.318, 0.1947], ["O", 0.8912, 0.7408, 0.3792], ["O", 0.5764, 0.362, 0.9911], ["O", 0.2241, 0.7361, 0.0319], ["O", 0.5473, 0.5516, 0.104], ["O", 0.8637, 0.8711, 0.1597], ["O", 0.9273, 0.1217, 0.8953], ["O", 0.5688, 0.003, 0.5872], ["O", 0.8405, 0.5106, 0.4118], ["Ti", 0.2995, 0.6505, 0.6362], ["O", 0.4959, 0.7381, 0.4025], ["O", 0.4603, 0.1397, 0.3843], ["Ti", 0.8724, 0.9905, 0.8318], ["Ti", 0.6833, 0.8955, 0.6391], ["O", 0.4427, 0.7383, 0.6346], ["O", 0.5539, 0.5308, 0.3647], ["O", 0.173, 0.7897, 0.3018], ["O", 0.8003, 0.9392, 0.4945], ["O", 0.8521, 0.6783, 0.9469], ["O", 0.8133, 0.4255, 0.9454], ["O", 0.3263, 0.2035, 0.9908], ["O", 0.5771, 0.1165, 0.1219], ["O", 0.0577, 0.4169, 0.5177], ["O", 0.7648, 0.0545, 0.2714], ["O", 0.0029, 0.6859, 0.5904], ["Sc", 0.6339, 0.1772, 0.6464], ["Sc", 0.688, 0.4128, 0.4219], ["O", 0.4195, 0.5279, 0.5845], ["O", 0.3863, 0.4528, 0.8518], ["O", 0.6714, 0.3363, 0.2513], ["O", 0.6618, 0.8553, 0.2828], ["Sc", 0.2258, 0.3259, 0.1042], ["O", 0.0197, 0.9743, 0.6996], ["Sc", 0.5856, 0.6991, 0.2327], ["Sc", 0.0391, 0.4852, 0.6846], ["Ti", 0.7458, 0.457, 0.7976], ["Sc", 0.7124, 0.4428, 0.1142], ["O", 0.7466, 0.6153, 0.2041], ["O", 0.4248, 0.6806, 0.9197], ["O", 0.391, 0.7011, 0.2042], ["O", 0.2936, 0.5624, 0.3402], ["Sc", 0.3952, 0.0498, 0.5296], ["O", 0.2221, 0.1173, 0.465], ["O", 0.9707, 0.1563, 0.5138], ["Ti", 0.0538, 0.7442, 0.4375], ["Sc", 0.6262, 0.1701, 0.3117], ["O", 0.2429, 0.749, 0.7679]]}, "structure_after_r2scan": {"lattice_angstrom": [[11.178, 0.174, 0.138], [0.174, 11.146, -0.01], [0.138, -0.01, 10.828]], "sites_fractional": [["Sc", 0.255, 0.0417, 0.0613], ["O", 0.8146, 0.8159, 0.7451], ["O", 0.2781, 0.3486, 0.4904], ["Sc", 0.9512, 0.7135, 0.802], ["Ti", 0.3466, 0.1416, 0.8001], ["O", 0.085, 0.3536, 0.9942], ["O", 0.0109, 0.3136, 0.7256], ["Ti", 0.171, 0.4579, 0.4038], ["O", 0.2186, 0.5171, 0.688], ["O", 0.3437, 0.9231, 0.1763], ["O", 0.0673, 0.577, 0.8614], ["O", 0.1656, 0.3651, 0.2738], ["O", 0.0649, 0.5906, 0.3502], ["O", 0.177, 0.0795, 0.8899], ["Ti", 0.936, 0.0116, 0.5628], ["Sc", 0.1629, 0.9251, 0.8043], ["Ti", 0.3313, 0.7643, 0.3641], ["O", 0.0376, 0.9203, 0.4456], ["Sc", 0.4212, 0.8345, 0.7871], ["Sc", 0.3149, 0.2304, 0.3398], ["O", 0.0121, 0.8594, 0.9118], ["Sc", 0.2443, 0.5995, 0.9057], ["Sc", 0.9624, 0.5084, 0.0016], ["Ti", 0.4999, 0.2243, 0.0112], ["O", 0.6726, 0.7523, 0.5506], ["O", 0.013, 0.6461, 0.1283], ["O", 0.5933, 0.8542, 0.7831], ["Ti", 0.8971, 0.5778, 0.2653], ["O", 0.7788, 0.0447, 0.7028], ["O", 0.8981, 0.4455, 0.1693], ["O", 0.6662, 0.5287, 0.5766], ["O", 0.4371, 0.2076, 0.6531], ["Sc", 0.8193, 0.6371, 0.5474], ["Sc", 0.4289, 0.4905, 0.2317], ["O", 0.2242, 0.1429, 0.2114], ["Ti", 0.3858, 0.8077, 0.066], ["O", 0.8643, 0.5443, 0.711], ["O", 0.1093, 0.9592, 0.132], ["O", 0.2234, 0.7168, 0.5034], ["Ti", 0.8122, 0.8984, 0.3218], ["Sc", 0.7002, 0.7649, 0.9046], ["O", 0.3416, 0.9177, 0.9376], ["Sc", 0.3545, 0.3815, 0.6623], ["Sc", 0.0598, 0.2265, 0.8715], ["Ti", 0.5013, 0.5259, 0.934], ["Ti", 0.5434, 0.6306, 0.5237], ["O", 0.5111, 0.1464, 0.8601], ["Sc", 0.1871, 0.6303, 0.1919], ["O", 0.321, 0.916, 0.4223], ["O", 0.7607, 0.932, 0.9603], ["Ti", 0.0356, 0.8273, 0.0831], ["Sc", 0.1794, 0.9882, 0.3246], ["Sc", 0.6663, 0.964, 0.1162], ["O", 0.2754, 0.5063, 0.0757], ["Sc", 0.1162, 0.2443, 0.5715], ["O", 0.5639, 0.813, 0.0627], ["O", 0.2324, 0.2514, 0.7391], ["O", 0.6886, 0.3257, 0.7343], ["O", 0.6307, 0.578, 0.8463], ["O", 0.3274, 0.9948, 0.7111], ["O", 0.6623, 0.2435, 0.4854], ["O", 0.4022, 0.3199, 0.1897], ["O", 0.8897, 0.7381, 0.3874], ["O", 0.5757, 0.3642, 0.9847], ["O", 0.2066, 0.7415, 0.0395], ["O", 0.5505, 0.5511, 0.1033], ["O", 0.9029, 0.8638, 0.1774], ["O", 0.9196, 0.1192, 0.906], ["O", 0.5691, 0.0044, 0.5897], ["O", 0.8414, 0.5089, 0.4132], ["Ti", 0.2972, 0.6527, 0.6328], ["O", 0.4896, 0.7424, 0.3964], ["O", 0.4621, 0.1362, 0.3808], ["Ti", 0.8709, 0.9894, 0.8409], ["Ti", 0.6848, 0.8956, 0.6385], ["O", 0.4399, 0.7376, 0.6329], ["O", 0.5583, 0.534, 0.3641], ["O", 0.1665, 0.7895, 0.2951], ["O", 0.8015, 0.9426, 0.4932], ["O", 0.8474, 0.6643, 0.9391], ["O", 0.8146, 0.4208, 0.9421], ["O", 0.3317, 0.2066, 0.9833], ["O", 0.5703, 0.1199, 0.119], ["O", 0.0571, 0.4102, 0.5182], ["O", 0.7565, 0.0483, 0.2616], ["O", 0.0029, 0.6843, 0.5957], ["Sc", 0.6277, 0.1764, 0.6564], ["Sc", 0.6913, 0.4126, 0.4267], ["O", 0.4205, 0.5306, 0.5799], ["O", 0.386, 0.4584, 0.8438], ["O", 0.671, 0.3374, 0.2526], ["O", 0.674, 0.8452, 0.2697], ["Sc", 0.2292, 0.3304, 0.0991], ["O", 0.0164, 0.9744, 0.7085], ["Sc", 0.5864, 0.6965, 0.2296], ["Sc", 0.0379, 0.4823, 0.6873], ["Ti", 0.7455, 0.4564, 0.7948], ["Sc", 0.7149, 0.4419, 0.1125], ["O", 0.7476, 0.6124, 0.2014], ["O", 0.4169, 0.6806, 0.9232], ["O", 0.387, 0.6938, 0.1992], ["O", 0.2935, 0.5601, 0.3421], ["Sc", 0.3971, 0.0459, 0.5269], ["O", 0.2238, 0.1201, 0.4649], ["O", 0.972, 0.1537, 0.518], ["Ti", 0.0503, 0.7448, 0.4401], ["Sc", 0.6272, 0.1735, 0.3137], ["O", 0.2408, 0.7508, 0.7689]]}, "run_times": ["r²SCAN and HSE06 on the channel's crystal in our DFT code (8 atoms): 44 s on 16 vCPUs (Intel Xeon).", "melt, quench and vibrations of the glass with PET-MAD, 6 runs (108 atoms): 1,281 to 2,616 s each on 4 vCPUs (AMD EPYC, Intel Xeon).", "r²SCAN relaxation of the glass in our DFT code, 6 runs (108 atoms): 129 to 663 s each on 16 vCPUs (AMD EPYC, Intel Xeon).", "levels of the glass in our DFT code, once with HSE06 and twice with dielectric-dependent PBE0, 6 runs (108 atoms): 391 to 522 s each on 16 vCPUs (AMD EPYC, Intel Xeon).", "melt and quench of the insulator on the channel with PET-MAD, 10 runs (231 atoms): 575 to 1,794 s each on 16 vCPUs (AMD EPYC, Intel Xeon).", "r²SCAN relaxation of the stack in our DFT code, 10 runs (231 atoms): 480 to 847 s each on 16 vCPUs (Intel Xeon)."]}